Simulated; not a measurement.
{"material": "amorphous Sr₀.₈Al₀.₂O₀.₆₇N₀.₂₉ on 4H-SiC", "family": "amorphous insulators on GaN and silicon carbide", "design": {"channel": "4H-SiC", "host": "Sr", "guest": "Al", "share": 0.2, "nitrogen": 0.3}, "what": "one periodic stack of amorphous Sr₀.₈Al₀.₂O₀.₆₇N₀.₂₉ and 4H-SiC(0001), with two interfaces", "formula": "Al10Sr42C120H24N18O42Si120", "method": "Quenched from the melt with the learned potential PET-MAD, and partly relaxed in r²SCAN with the channel's inner planes held. The barriers use this stack's line-up, HSE06 edges for the channel, and dielectric-dependent PBE0 edges for the vibrating glass. The channel is two mirrored halves, whose backs are capped with hydrogen and face each other across a gap.", "check_against_measurements": {"summary": "Barriers for holes were compared with 18 photoemission values from three groups, mostly of simple oxides on GaN. A change of insulator within one group's values was 0.63 eV off, against 1.03 eV for predicting no change, but among the metal oxides alone it was hardly better than predicting no change. Barriers for electrons failed the same check (1.6 eV off, no better than no change), and oxynitrides, the interface's own dipole and the other properties are unchecked.", "properties": {"barrier for holes": {"bar": "missed, with an error in a change of 0.63 eV, where 0.5 was allowed and predicting no change gives 1.03", "least_change_taken_as_resolved": "0.65 eV"}}, "failed": {"barrier for electrons": "an error in a change of 1.63 eV, against a bar of 0.50 and 1.60 for predicting no change"}}, "known_limit": "Against 12 measured cases on GaN and SiC, ten of this method's conduction edges were within about 0.8 eV, as often high as low. MgO's was about 3 eV too low, and that of an oxide of Al and Ti 1.5 eV too high. So a change in the barrier for electrons between insulators was no better than predicting none.", "caveats": ["By our own rule, a cell is partly crystallised if its cations' strongest Bragg peak is over half a perfect crystal's. Glassy ones have 0.15 to 0.4 of it, and some lie between.", "The hybrid's gaps of these glasses can miss those of real films by about 2 eV either way. Silica's is 9.9 eV against a measured 8.9 (Afanas'ev and Stesmans, 2000), and MgO's barriers on GaN are 2.3 eV for holes and 0.1 for electrons, against a measured 1.2 and 2.8 (Supardan and colleagues, 2019)."], "quench_ps": 13.8, "partly_crystallised": false, "strongest_bragg_peak_of_the_cations": 0.17, "barriers_ev": {"electrons": -0.646, "holes": 0.348}, "r2scan_gap_at_one_k_point_ev": 0.438, "largest_force_left_ev_angstrom": 0.395, "structure_from_learned_potential": {"lattice_angstrom": [[9.228, 5.328, 0.0], [-9.228, 5.328, 0.0], [0.0, 0.0, 52.304]], "sites_fractional": [["Si", 0.0114, 0.5013, 0.5239], ["Si", 0.1857, 0.8339, 0.5218], ["Si", 0.0009, 0.0038, 0.5246], ["Si", 0.1663, 0.3319, 0.5252], ["Si", 0.3332, 0.6903, 0.5214], ["Si", 0.3307, 0.1606, 0.524], ["Si", 0.5023, 0.5113, 0.5299], ["Si", 0.6652, 0.8447, 0.5265], ["Si", 0.4733, 0.9737, 0.5221], ["Si", 0.6628, 0.3333, 0.5178], ["Si", 0.8423, 0.6719, 0.5285], ["Si", 0.83, 0.1727, 0.5253], ["C", 0.1613, 0.6636, 0.5086], ["C", 0.3328, 0.0042, 0.5086], ["C", 0.1691, 0.169, 0.5119], ["C", 0.3331, 0.5097, 0.5149], ["C", 0.5044, 0.834, 0.5087], ["C", 0.497, 0.3378, 0.5135], ["C", 0.672, 0.6729, 0.5149], ["C", 0.8344, 0.0063, 0.5127], ["C", 0.6545, 0.1588, 0.5135], ["C", 0.8362, 0.4986, 0.5137], ["C", 0.0083, 0.8361, 0.5137], ["C", 0.9997, 0.3319, 0.5119], ["Si", 0.1656, 0.6657, 0.4741], ["Si", 0.3327, 0.0006, 0.4742], ["Si", 0.1664, 0.1666, 0.4761], ["Si", 0.334, 0.5027, 0.4772], ["Si", 0.5012, 0.8331, 0.4743], ["Si", 0.4989, 0.3349, 0.4761], ["Si", 0.6675, 0.6683, 0.4779], ["Si", 0.8336, 0.001, 0.4766], ["Si", 0.6641, 0.1639, 0.4758], ["Si", 0.8343, 0.5008, 0.4761], ["Si", 0.0013, 0.8339, 0.4768], ["Si", 0.0006, 0.3326, 0.4761], ["C", 0.1667, 0.5, 0.4639], ["C", 0.3333, 0.8333, 0.4639], ["C", 0.1667, 1.0, 0.4639], ["C", 0.3333, 0.3333, 0.4639], ["C", 0.5, 0.6667, 0.4639], ["C", 0.5, 0.1667, 0.4639], ["C", 0.6667, 0.5, 0.4639], ["C", 0.8333, 0.8333, 0.4639], ["C", 0.6667, 1.0, 0.4639], ["C", 0.8333, 0.3333, 0.4639], ["C", 0.0, 0.6667, 0.4639], ["C", 0.0, 0.1667, 0.4639], ["Si", 0.1667, 0.5, 0.4277], ["Si", 0.3333, 0.8333, 0.4277], ["Si", 0.1667, 1.0, 0.4277], ["Si", 0.3333, 0.3333, 0.4277], ["Si", 0.5, 0.6667, 0.4277], ["Si", 0.5, 0.1667, 0.4277], ["Si", 0.6667, 0.5, 0.4277], ["Si", 0.8333, 0.8333, 0.4277], ["Si", 0.6667, 1.0, 0.4277], ["Si", 0.8333, 0.3333, 0.4277], ["Si", 0.0, 0.6667, 0.4277], ["Si", 0.0, 0.1667, 0.4277], ["C", 0.1667, 0.6667, 0.4156], ["C", 0.3333, 0.0, 0.4156], ["C", 0.1667, 0.1667, 0.4156], ["C", 0.3333, 0.5, 0.4156], ["C", 0.5, 0.8333, 0.4156], ["C", 0.5, 0.3333, 0.4156], ["C", 0.6667, 0.6667, 0.4156], ["C", 0.8333, 0.0, 0.4156], ["C", 0.6667, 0.1667, 0.4156], ["C", 0.8333, 0.5, 0.4156], ["C", 0.0, 0.8333, 0.4156], ["C", 0.0, 0.3333, 0.4156], ["Si", 0.1667, 0.6667, 0.3795], ["Si", 0.3333, 0.0, 0.3795], ["Si", 0.1667, 0.1667, 0.3795], ["Si", 0.3333, 0.5, 0.3795], ["Si", 0.5, 0.8333, 0.3795], ["Si", 0.5, 0.3333, 0.3795], ["Si", 0.6667, 0.6667, 0.3795], ["Si", 0.8333, 0.0, 0.3795], ["Si", 0.6667, 0.1667, 0.3795], ["Si", 0.8333, 0.5, 0.3795], ["Si", 0.0, 0.8333, 0.3795], ["Si", 0.0, 0.3333, 0.3795], ["C", 1.0, 0.5, 0.3676], ["C", 0.1667, 0.8333, 0.3676], ["C", 0.0, 0.0, 0.3676], ["C", 0.1667, 0.3333, 0.3676], ["C", 0.3333, 0.6667, 0.3676], ["C", 0.3333, 0.1667, 0.3676], ["C", 0.5, 0.5, 0.3676], ["C", 0.6667, 0.8333, 0.3676], ["C", 0.5, 1.0, 0.3676], ["C", 0.6667, 0.3333, 0.3676], ["C", 0.8333, 0.6667, 0.3676], ["C", 0.8333, 0.1667, 0.3676], ["Si", 1.0, 0.5, 0.3314], ["Si", 0.1667, 0.8333, 0.3314], ["Si", 0.0, 0.0, 0.3314], ["Si", 0.1667, 0.3333, 0.3314], ["Si", 0.3333, 0.6667, 0.3314], ["Si", 0.3333, 0.1667, 0.3314], ["Si", 0.5, 0.5, 0.3314], ["Si", 0.6667, 0.8333, 0.3314], ["Si", 0.5, 1.0, 0.3314], ["Si", 0.6667, 0.3333, 0.3314], ["Si", 0.8333, 0.6667, 0.3314], ["Si", 0.8333, 0.1667, 0.3314], ["C", 0.1667, 0.6667, 0.3193], ["C", 0.3333, 0.0, 0.3193], ["C", 0.1667, 0.1667, 0.3193], ["C", 0.3333, 0.5, 0.3193], ["C", 0.5, 0.8333, 0.3193], ["C", 0.5, 0.3333, 0.3193], ["C", 0.6667, 0.6667, 0.3193], ["C", 0.8333, 0.0, 0.3193], ["C", 0.6667, 0.1667, 0.3193], ["C", 0.8333, 0.5, 0.3193], ["C", 0.0, 0.8333, 0.3193], ["C", 0.0, 0.3333, 0.3193], ["H", 0.1667, 0.6667, 0.2989], ["H", 0.3333, 0.0, 0.2989], ["H", 0.1667, 0.1667, 0.2989], ["H", 0.3333, 0.5, 0.2989], ["H", 0.5, 0.8333, 0.2989], ["H", 0.5, 0.3333, 0.2989], ["H", 0.6667, 0.6667, 0.2989], ["H", 0.8333, 0.0, 0.2989], ["H", 0.6667, 0.1667, 0.2989], ["H", 0.8333, 0.5, 0.2989], ["H", 0.0, 0.8333, 0.2989], ["H", 0.0, 0.3333, 0.2989], ["Si", 0.0095, 0.5042, 0.9959], ["Si", 0.1662, 0.8353, 0.001], ["Si", 0.0039, 0.0059, 0.9972], ["Si", 0.1758, 0.3385, 0.9981], ["Si", 0.3533, 0.676, 0.9996], ["Si", 0.3335, 0.1691, 0.0007], ["Si", 0.501, 0.5016, 0.0099], ["Si", 0.6591, 0.8335, 0.0001], ["Si", 0.496, 0.0032, 0.0015], ["Si", 0.6702, 0.3398, 0.9983], ["Si", 0.8358, 0.6714, 0.9993], ["Si", 0.8253, 0.1607, 0.9957], ["C", 0.1754, 0.6689, 0.0099], ["C", 0.3313, 0.0028, 0.013], ["C", 0.1686, 0.1708, 0.0117], ["C", 0.3343, 0.5033, 0.0132], ["C", 0.5032, 0.8412, 0.0139], ["C", 0.5023, 0.3339, 0.0122], ["C", 0.6682, 0.6704, 0.0122], ["C", 0.8324, 0.9988, 0.01], ["C", 0.6667, 0.1712, 0.0109], ["C", 0.8396, 0.5043, 0.0101], ["C", 0.9998, 0.8368, 0.0117], ["C", 0.0004, 0.332, 0.0084], ["Si", 0.1681, 0.6666, 0.0473], ["Si", 0.3324, 0.0001, 0.0487], ["Si", 0.1659, 0.1667, 0.0478], ["Si", 0.3318, 0.5003, 0.0493], ["Si", 0.5004, 0.835, 0.049], ["Si", 0.5003, 0.3321, 0.0491], ["Si", 0.6682, 0.6688, 0.0491], ["Si", 0.8334, 0.0005, 0.0471], ["Si", 0.668, 0.168, 0.0475], ["Si", 0.8356, 0.5005, 0.0471], ["Si", 0.9999, 0.8342, 0.0478], ["Si", 0.9992, 0.3324, 0.0464], ["C", 0.1667, 0.5, 0.0601], ["C", 0.3333, 0.8333, 0.0601], ["C", 0.1667, 1.0, 0.0601], ["C", 0.3333, 0.3333, 0.0601], ["C", 0.5, 0.6667, 0.0601], ["C", 0.5, 0.1667, 0.0601], ["C", 0.6667, 0.5, 0.0601], ["C", 0.8333, 0.8333, 0.0601], ["C", 0.6667, 1.0, 0.0601], ["C", 0.8333, 0.3333, 0.0601], ["C", 0.0, 0.6667, 0.0601], ["C", 0.0, 0.1667, 0.0601], ["Si", 0.1667, 0.5, 0.0963], ["Si", 0.3333, 0.8333, 0.0963], ["Si", 0.1667, 1.0, 0.0963], ["Si", 0.3333, 0.3333, 0.0963], ["Si", 0.5, 0.6667, 0.0963], ["Si", 0.5, 0.1667, 0.0963], ["Si", 0.6667, 0.5, 0.0963], ["Si", 0.8333, 0.8333, 0.0963], ["Si", 0.6667, 1.0, 0.0963], ["Si", 0.8333, 0.3333, 0.0963], ["Si", 0.0, 0.6667, 0.0963], ["Si", 0.0, 0.1667, 0.0963], ["C", 0.1667, 0.6667, 0.1083], ["C", 0.3333, 0.0, 0.1083], ["C", 0.1667, 0.1667, 0.1083], ["C", 0.3333, 0.5, 0.1083], ["C", 0.5, 0.8333, 0.1083], ["C", 0.5, 0.3333, 0.1083], ["C", 0.6667, 0.6667, 0.1083], ["C", 0.8333, 0.0, 0.1083], ["C", 0.6667, 0.1667, 0.1083], ["C", 0.8333, 0.5, 0.1083], ["C", 0.0, 0.8333, 0.1083], ["C", 0.0, 0.3333, 0.1083], ["Si", 0.1667, 0.6667, 0.1444], ["Si", 0.3333, 0.0, 0.1444], ["Si", 0.1667, 0.1667, 0.1444], ["Si", 0.3333, 0.5, 0.1444], ["Si", 0.5, 0.8333, 0.1444], ["Si", 0.5, 0.3333, 0.1444], ["Si", 0.6667, 0.6667, 0.1444], ["Si", 0.8333, 0.0, 0.1444], ["Si", 0.6667, 0.1667, 0.1444], ["Si", 0.8333, 0.5, 0.1444], ["Si", 0.0, 0.8333, 0.1444], ["Si", 0.0, 0.3333, 0.1444], ["C", 1.0, 0.5, 0.1563], ["C", 0.1667, 0.8333, 0.1563], ["C", 0.0, 0.0, 0.1563], ["C", 0.1667, 0.3333, 0.1563], ["C", 0.3333, 0.6667, 0.1563], ["C", 0.3333, 0.1667, 0.1563], ["C", 0.5, 0.5, 0.1563], ["C", 0.6667, 0.8333, 0.1563], ["C", 0.5, 1.0, 0.1563], ["C", 0.6667, 0.3333, 0.1563], ["C", 0.8333, 0.6667, 0.1563], ["C", 0.8333, 0.1667, 0.1563], ["Si", 1.0, 0.5, 0.1926], ["Si", 0.1667, 0.8333, 0.1926], ["Si", 0.0, 0.0, 0.1926], ["Si", 0.1667, 0.3333, 0.1926], ["Si", 0.3333, 0.6667, 0.1926], ["Si", 0.3333, 0.1667, 0.1926], ["Si", 0.5, 0.5, 0.1926], ["Si", 0.6667, 0.8333, 0.1926], ["Si", 0.5, 1.0, 0.1926], ["Si", 0.6667, 0.3333, 0.1926], ["Si", 0.8333, 0.6667, 0.1926], ["Si", 0.8333, 0.1667, 0.1926], ["C", 0.1667, 0.6667, 0.2046], ["C", 0.3333, 0.0, 0.2046], ["C", 0.1667, 0.1667, 0.2046], ["C", 0.3333, 0.5, 0.2046], ["C", 0.5, 0.8333, 0.2046], ["C", 0.5, 0.3333, 0.2046], ["C", 0.6667, 0.6667, 0.2046], ["C", 0.8333, 0.0, 0.2046], ["C", 0.6667, 0.1667, 0.2046], ["C", 0.8333, 0.5, 0.2046], ["C", 0.0, 0.8333, 0.2046], ["C", 0.0, 0.3333, 0.2046], ["H", 0.1667, 0.6667, 0.2251], ["H", 0.3333, 0.0, 0.2251], ["H", 0.1667, 0.1667, 0.2251], ["H", 0.3333, 0.5, 0.2251], ["H", 0.5, 0.8333, 0.2251], ["H", 0.5, 0.3333, 0.2251], ["H", 0.6667, 0.6667, 0.2251], ["H", 0.8333, 0.0, 0.2251], ["H", 0.6667, 0.1667, 0.2251], ["H", 0.8333, 0.5, 0.2251], ["H", 0.0, 0.8333, 0.2251], ["H", 0.0, 0.3333, 0.2251], ["Sr", 0.2727, 0.8005, 0.7793], ["O", 0.9981, 0.0078, 0.5553], ["Sr", 0.2581, 0.533, 0.8484], ["O", 0.3277, 0.1246, 0.554], ["O", 0.8025, 0.9006, 0.7909], ["Al", 0.7915, 0.2049, 0.6793], ["Sr", 0.5877, 0.9955, 0.7252], ["O", 0.0258, 0.5202, 0.9645], ["O", 0.4638, 0.1947, 0.8718], ["O", 0.397, 0.3207, 0.6581], ["N", 0.4277, 0.6948, 0.968], ["O", 0.2443, 0.3248, 0.8731], ["Sr", 0.7596, 0.3923, 0.8487], ["O", 0.2512, 0.0007, 0.9253], ["O", 0.6036, 0.3128, 0.8123], ["Sr", 0.8198, 0.848, 0.9397], ["Sr", 0.7503, 0.6719, 0.7196], ["N", 0.1279, 0.6111, 0.744], ["O", 0.4913, 0.7652, 0.8621], ["Sr", 0.5851, 0.7672, 0.822], ["O", 0.4246, 0.4796, 0.8176], ["O", 0.6133, 0.0574, 0.6731], ["Sr", 0.4888, 0.5151, 0.9518], ["Sr", 0.8871, 0.6336, 0.6541], ["N", 0.2455, 0.3879, 0.763], ["Sr", 0.0865, 0.8937, 0.5802], ["O", 0.3197, 0.0702, 0.6122], ["Sr", 0.9802, 0.3676, 0.6344], ["O", 0.0905, 0.0964, 0.8289], ["O", 0.7691, 0.1811, 0.6113], ["O", 0.016, 0.6098, 0.6182], ["Al", 0.1831, 0.0096, 0.9556], ["Sr", 0.5213, 0.189, 0.6453], ["Sr", 0.3413, 0.2828, 0.5858], ["O", 0.7366, 0.6762, 0.8405], ["Sr", 0.6834, 0.5443, 0.7949], ["O", 0.26, 0.4481, 0.6881], ["Sr", 0.7235, 0.7854, 0.8814], ["O", 0.5115, 0.1572, 0.7432], ["O", 0.79, 0.5225, 0.7484], ["Al", 0.6211, 0.9779, 0.954], ["N", 0.328, 0.8324, 0.5451], ["Al", 0.9501, 0.5509, 0.7636], ["N", 0.6564, 0.5806, 0.9127], ["N", 0.0246, 0.019, 0.9645], ["Al", 0.1353, 0.475, 0.7663], ["O", 0.8225, 0.2041, 0.7127], ["O", 0.8185, 0.2065, 0.5553], ["Al", 0.4472, 0.8815, 0.6685], ["Al", 0.3592, 0.5153, 0.789], ["Al", 0.6619, 0.8412, 0.768], ["N", 0.491, 0.5064, 0.5619], ["Sr", 0.2003, 0.8961, 0.7031], ["Sr", 0.8662, 0.4696, 0.5807], ["Sr", 0.1894, 0.0751, 0.8877], ["O", 0.9447, 0.949, 0.6149], ["O", 0.4798, 0.9917, 0.9699], ["N", 0.7943, 0.1304, 0.9631], ["O", 0.1971, 0.3849, 0.6122], ["N", 0.5954, 0.8012, 0.9674], ["Al", 0.3372, 0.3286, 0.6901], ["O", 0.9377, 0.0098, 0.8978], ["Sr", 0.665, 0.1972, 0.7803], ["Sr", 0.835, 0.5203, 0.9399], ["Sr", 0.001, 0.1845, 0.7949], ["O", 0.942, 0.8043, 0.6895], ["Sr", 0.2797, 0.7674, 0.9425], ["O", 0.2164, 0.3634, 0.9678], ["Sr", 0.0439, 0.4431, 0.7053], ["O", 0.3123, 0.9367, 0.6623], ["O", 0.1642, 0.3196, 0.556], ["N", 0.2143, 0.1431, 0.702], ["Sr", 0.589, 0.0434, 0.5781], ["O", 0.5337, 0.6513, 0.7745], ["N", 0.8236, 0.3895, 0.6713], ["O", 0.3385, 0.1651, 0.9691], ["O", 0.5501, 0.9627, 0.9226], ["N", 0.9782, 0.3859, 0.8368], ["Sr", 0.1574, 0.0859, 0.6464], ["Sr", 0.9661, 0.158, 0.5843], ["Sr", 0.6658, 0.3411, 0.7152], ["N", 0.9822, 0.6459, 0.7956], ["Sr", 0.5023, 0.4426, 0.8776], ["O", 0.6538, 0.3502, 0.9673], ["Sr", 0.9924, 0.1905, 0.8623], ["O", 0.8181, 0.6754, 0.9684], ["N", 0.8669, 0.6717, 0.56], ["Sr", 0.334, 0.2348, 0.744], ["Sr", 0.3689, 0.5293, 0.6462], ["O", 0.1661, 0.8494, 0.9697], ["N", 0.231, 0.5792, 0.7989], ["Sr", 0.9583, 0.8413, 0.8189], ["O", 0.4018, 0.8065, 0.6995], ["Al", 0.0239, 0.4998, 0.8079], ["Sr", 0.02, 0.2272, 0.9411], ["Sr", 0.3588, 0.2324, 0.8298], ["Sr", 0.4925, 0.9738, 0.8793], ["N", 0.9425, 0.3757, 0.777], ["Sr", 0.6994, 0.7243, 0.5811], ["O", 0.5579, 0.9268, 0.773], ["Sr", 0.3914, 0.6063, 0.7252], ["N", 0.6388, 0.8745, 0.5571], ["O", 0.4944, 0.4399, 0.7112], ["N", 0.467, 0.7967, 0.6386], ["O", 0.0564, 0.5217, 0.5538], ["Sr", 0.5067, 0.1696, 0.9369], ["Sr", 0.7442, 0.9721, 0.6366], ["Sr", 0.2777, 0.5534, 0.5754], ["Sr", 0.9526, 0.0484, 0.7048], ["Sr", 0.2637, 0.8208, 0.6221], ["O", 0.9171, 0.1588, 0.6653], ["O", 0.71, 0.8544, 0.7352]]}, "structure_after_r2scan": {"lattice_angstrom": [[9.228, 5.328, 0.0], [-9.228, 5.328, 0.0], [0.0, 0.0, 52.304]], "sites_fractional": [["Si", 0.0112, 0.5028, 0.5237], ["Si", 0.1847, 0.8312, 0.522], ["Si", 0.0107, 0.0016, 0.5257], ["Si", 0.1587, 0.3258, 0.5251], ["Si", 0.3335, 0.6883, 0.5218], ["Si", 0.3455, 0.1626, 0.5236], ["Si", 0.4918, 0.5013, 0.5297], ["Si", 0.6666, 0.8436, 0.5281], ["Si", 0.4732, 0.9737, 0.5203], ["Si", 0.663, 0.3322, 0.5173], ["Si", 0.8321, 0.6639, 0.5286], ["Si", 0.8272, 0.1751, 0.5251], ["C", 0.1624, 0.6628, 0.5086], ["C", 0.3296, 0.0004, 0.5081], ["C", 0.1751, 0.1679, 0.5128], ["C", 0.3274, 0.5043, 0.5152], ["C", 0.5068, 0.8321, 0.5093], ["C", 0.5, 0.3395, 0.5123], ["C", 0.6655, 0.6688, 0.5157], ["C", 0.8391, 0.007, 0.5147], ["C", 0.6528, 0.1569, 0.5124], ["C", 0.836, 0.4981, 0.5135], ["C", 0.0041, 0.8298, 0.5145], ["C", 0.9972, 0.3316, 0.5117], ["Si", 0.1656, 0.6654, 0.4742], ["Si", 0.3319, 1.0, 0.4738], ["Si", 0.1681, 0.1666, 0.4765], ["Si", 0.3327, 0.5021, 0.4772], ["Si", 0.5018, 0.8324, 0.4746], ["Si", 0.4996, 0.3355, 0.4757], ["Si", 0.6661, 0.6675, 0.4782], ["Si", 0.835, 0.0013, 0.4774], ["Si", 0.6636, 0.1634, 0.4753], ["Si", 0.834, 0.5004, 0.4759], ["Si", 0.0009, 0.8326, 0.477], ["Si", 0.0, 0.3327, 0.476], ["C", 0.1667, 0.5, 0.4639], ["C", 0.3333, 0.8333, 0.4639], ["C", 0.1667, 1.0, 0.4639], ["C", 0.3333, 0.3333, 0.4639], ["C", 0.5, 0.6667, 0.4639], ["C", 0.5, 0.1667, 0.4639], ["C", 0.6667, 0.5, 0.4639], ["C", 0.8333, 0.8333, 0.4639], ["C", 0.6667, 1.0, 0.4639], ["C", 0.8333, 0.3333, 0.4639], ["C", 0.0, 0.6667, 0.4639], ["C", 0.0, 0.1667, 0.4639], ["Si", 0.1667, 0.5, 0.4277], ["Si", 0.3333, 0.8333, 0.4277], ["Si", 0.1667, 1.0, 0.4277], ["Si", 0.3333, 0.3333, 0.4277], ["Si", 0.5, 0.6667, 0.4277], ["Si", 0.5, 0.1667, 0.4277], ["Si", 0.6667, 0.5, 0.4277], ["Si", 0.8333, 0.8333, 0.4277], ["Si", 0.6667, 1.0, 0.4277], ["Si", 0.8333, 0.3333, 0.4277], ["Si", 0.0, 0.6667, 0.4277], ["Si", 0.0, 0.1667, 0.4277], ["C", 0.1667, 0.6667, 0.4156], ["C", 0.3333, 0.0, 0.4156], ["C", 0.1667, 0.1667, 0.4156], ["C", 0.3333, 0.5, 0.4156], ["C", 0.5, 0.8333, 0.4156], ["C", 0.5, 0.3333, 0.4156], ["C", 0.6667, 0.6667, 0.4156], ["C", 0.8333, 0.0, 0.4156], ["C", 0.6667, 0.1667, 0.4156], ["C", 0.8333, 0.5, 0.4156], ["C", 0.0, 0.8333, 0.4156], ["C", 0.0, 0.3333, 0.4156], ["Si", 0.1667, 0.6667, 0.3795], ["Si", 0.3333, 0.0, 0.3795], ["Si", 0.1667, 0.1667, 0.3795], ["Si", 0.3333, 0.5, 0.3795], ["Si", 0.5, 0.8333, 0.3795], ["Si", 0.5, 0.3333, 0.3795], ["Si", 0.6667, 0.6667, 0.3795], ["Si", 0.8333, 0.0, 0.3795], ["Si", 0.6667, 0.1667, 0.3795], ["Si", 0.8333, 0.5, 0.3795], ["Si", 0.0, 0.8333, 0.3795], ["Si", 0.0, 0.3333, 0.3795], ["C", 1.0, 0.5, 0.3676], ["C", 0.1667, 0.8333, 0.3676], ["C", 0.0, 0.0, 0.3676], ["C", 0.1667, 0.3333, 0.3676], ["C", 0.3333, 0.6667, 0.3676], ["C", 0.3333, 0.1667, 0.3676], ["C", 0.5, 0.5, 0.3676], ["C", 0.6667, 0.8333, 0.3676], ["C", 0.5, 1.0, 0.3676], ["C", 0.6667, 0.3333, 0.3676], ["C", 0.8333, 0.6667, 0.3676], ["C", 0.8333, 0.1667, 0.3676], ["Si", 1.0, 0.5, 0.3314], ["Si", 0.1667, 0.8333, 0.3314], ["Si", 0.0, 0.0, 0.3314], ["Si", 0.1667, 0.3333, 0.3314], ["Si", 0.3333, 0.6667, 0.3314], ["Si", 0.3333, 0.1667, 0.3314], ["Si", 0.5, 0.5, 0.3314], ["Si", 0.6667, 0.8333, 0.3314], ["Si", 0.5, 1.0, 0.3314], ["Si", 0.6667, 0.3333, 0.3314], ["Si", 0.8333, 0.6667, 0.3314], ["Si", 0.8333, 0.1667, 0.3314], ["C", 0.1667, 0.6667, 0.3193], ["C", 0.3333, 0.0, 0.3193], ["C", 0.1667, 0.1667, 0.3193], ["C", 0.3333, 0.5, 0.3193], ["C", 0.5, 0.8333, 0.3193], ["C", 0.5, 0.3333, 0.3193], ["C", 0.6667, 0.6667, 0.3193], ["C", 0.8333, 0.0, 0.3193], ["C", 0.6667, 0.1667, 0.3193], ["C", 0.8333, 0.5, 0.3193], ["C", 0.0, 0.8333, 0.3193], ["C", 0.0, 0.3333, 0.3193], ["H", 0.1667, 0.6667, 0.2989], ["H", 0.3333, 0.0, 0.2989], ["H", 0.1667, 0.1667, 0.2989], ["H", 0.3333, 0.5, 0.2989], ["H", 0.5, 0.8333, 0.2989], ["H", 0.5, 0.3333, 0.2989], ["H", 0.6667, 0.6667, 0.2989], ["H", 0.8333, 0.0, 0.2989], ["H", 0.6667, 0.1667, 0.2989], ["H", 0.8333, 0.5, 0.2989], ["H", 0.0, 0.8333, 0.2989], ["H", 0.0, 0.3333, 0.2989], ["Si", 0.0096, 0.5033, 0.9964], ["Si", 0.1659, 0.8334, 0.0011], ["Si", 0.0045, 0.0047, 0.9976], ["Si", 0.175, 0.3374, 0.9987], ["Si", 0.3542, 0.6747, 0.9998], ["Si", 0.3324, 0.1674, 0.0007], ["Si", 0.4992, 0.5009, 0.0099], ["Si", 0.6592, 0.8345, 0.0002], ["Si", 0.4961, 0.0027, 0.0013], ["Si", 0.6689, 0.337, 0.9985], ["Si", 0.8342, 0.6685, 0.9992], ["Si", 0.8276, 0.1616, 0.9956], ["C", 0.1753, 0.6683, 0.0103], ["C", 0.3314, 0.0018, 0.013], ["C", 0.1685, 0.1697, 0.012], ["C", 0.3329, 0.5018, 0.0138], ["C", 0.503, 0.841, 0.0141], ["C", 0.5013, 0.3336, 0.0123], ["C", 0.6669, 0.6693, 0.0122], ["C", 0.8334, 0.9991, 0.0101], ["C", 0.667, 0.17, 0.0109], ["C", 0.8384, 0.5024, 0.0103], ["C", 0.999, 0.8343, 0.0118], ["C", 0.0008, 0.3317, 0.0089], ["Si", 0.1685, 0.6667, 0.0472], ["Si", 0.3324, 0.9998, 0.0485], ["Si", 0.1657, 0.1663, 0.0478], ["Si", 0.3313, 0.4999, 0.0495], ["Si", 0.5002, 0.8351, 0.0489], ["Si", 0.4999, 0.3319, 0.0491], ["Si", 0.668, 0.6685, 0.0491], ["Si", 0.8334, 0.0003, 0.047], ["Si", 0.6681, 0.1677, 0.0473], ["Si", 0.8355, 0.5001, 0.047], ["Si", 0.9997, 0.8335, 0.0477], ["Si", 0.999, 0.3319, 0.0464], ["C", 0.1667, 0.5, 0.0601], ["C", 0.3333, 0.8333, 0.0601], ["C", 0.1667, 1.0, 0.0601], ["C", 0.3333, 0.3333, 0.0601], ["C", 0.5, 0.6667, 0.0601], ["C", 0.5, 0.1667, 0.0601], ["C", 0.6667, 0.5, 0.0601], ["C", 0.8333, 0.8333, 0.0601], ["C", 0.6667, 1.0, 0.0601], ["C", 0.8333, 0.3333, 0.0601], ["C", 0.0, 0.6667, 0.0601], ["C", 0.0, 0.1667, 0.0601], ["Si", 0.1667, 0.5, 0.0963], ["Si", 0.3333, 0.8333, 0.0963], ["Si", 0.1667, 1.0, 0.0963], ["Si", 0.3333, 0.3333, 0.0963], ["Si", 0.5, 0.6667, 0.0963], ["Si", 0.5, 0.1667, 0.0963], ["Si", 0.6667, 0.5, 0.0963], ["Si", 0.8333, 0.8333, 0.0963], ["Si", 0.6667, 1.0, 0.0963], ["Si", 0.8333, 0.3333, 0.0963], ["Si", 0.0, 0.6667, 0.0963], ["Si", 0.0, 0.1667, 0.0963], ["C", 0.1667, 0.6667, 0.1083], ["C", 0.3333, 0.0, 0.1083], ["C", 0.1667, 0.1667, 0.1083], ["C", 0.3333, 0.5, 0.1083], ["C", 0.5, 0.8333, 0.1083], ["C", 0.5, 0.3333, 0.1083], ["C", 0.6667, 0.6667, 0.1083], ["C", 0.8333, 0.0, 0.1083], ["C", 0.6667, 0.1667, 0.1083], ["C", 0.8333, 0.5, 0.1083], ["C", 0.0, 0.8333, 0.1083], ["C", 0.0, 0.3333, 0.1083], ["Si", 0.1667, 0.6667, 0.1444], ["Si", 0.3333, 0.0, 0.1444], ["Si", 0.1667, 0.1667, 0.1444], ["Si", 0.3333, 0.5, 0.1444], ["Si", 0.5, 0.8333, 0.1444], ["Si", 0.5, 0.3333, 0.1444], ["Si", 0.6667, 0.6667, 0.1444], ["Si", 0.8333, 0.0, 0.1444], ["Si", 0.6667, 0.1667, 0.1444], ["Si", 0.8333, 0.5, 0.1444], ["Si", 0.0, 0.8333, 0.1444], ["Si", 0.0, 0.3333, 0.1444], ["C", 1.0, 0.5, 0.1563], ["C", 0.1667, 0.8333, 0.1563], ["C", 0.0, 0.0, 0.1563], ["C", 0.1667, 0.3333, 0.1563], ["C", 0.3333, 0.6667, 0.1563], ["C", 0.3333, 0.1667, 0.1563], ["C", 0.5, 0.5, 0.1563], ["C", 0.6667, 0.8333, 0.1563], ["C", 0.5, 1.0, 0.1563], ["C", 0.6667, 0.3333, 0.1563], ["C", 0.8333, 0.6667, 0.1563], ["C", 0.8333, 0.1667, 0.1563], ["Si", 1.0, 0.5, 0.1926], ["Si", 0.1667, 0.8333, 0.1926], ["Si", 0.0, 0.0, 0.1926], ["Si", 0.1667, 0.3333, 0.1926], ["Si", 0.3333, 0.6667, 0.1926], ["Si", 0.3333, 0.1667, 0.1926], ["Si", 0.5, 0.5, 0.1926], ["Si", 0.6667, 0.8333, 0.1926], ["Si", 0.5, 1.0, 0.1926], ["Si", 0.6667, 0.3333, 0.1926], ["Si", 0.8333, 0.6667, 0.1926], ["Si", 0.8333, 0.1667, 0.1926], ["C", 0.1667, 0.6667, 0.2046], ["C", 0.3333, 0.0, 0.2046], ["C", 0.1667, 0.1667, 0.2046], ["C", 0.3333, 0.5, 0.2046], ["C", 0.5, 0.8333, 0.2046], ["C", 0.5, 0.3333, 0.2046], ["C", 0.6667, 0.6667, 0.2046], ["C", 0.8333, 0.0, 0.2046], ["C", 0.6667, 0.1667, 0.2046], ["C", 0.8333, 0.5, 0.2046], ["C", 0.0, 0.8333, 0.2046], ["C", 0.0, 0.3333, 0.2046], ["H", 0.1667, 0.6667, 0.2251], ["H", 0.3333, 0.0, 0.2251], ["H", 0.1667, 0.1667, 0.2251], ["H", 0.3333, 0.5, 0.2251], ["H", 0.5, 0.8333, 0.2251], ["H", 0.5, 0.3333, 0.2251], ["H", 0.6667, 0.6667, 0.2251], ["H", 0.8333, 0.0, 0.2251], ["H", 0.6667, 0.1667, 0.2251], ["H", 0.8333, 0.5, 0.2251], ["H", 0.0, 0.8333, 0.2251], ["H", 0.0, 0.3333, 0.2251], ["Sr", 0.255, 0.7371, 0.7824], ["O", 0.0383, 0.0079, 0.5566], ["Sr", 0.2219, 0.503, 0.8539], ["O", 0.3891, 0.1417, 0.5528], ["O", 0.7839, 0.8325, 0.7939], ["Al", 0.7692, 0.1414, 0.6799], ["Sr", 0.5686, 0.9295, 0.7274], ["O", 0.0264, 0.5173, 0.9653], ["O", 0.4447, 0.1731, 0.8712], ["O", 0.3718, 0.2669, 0.6618], ["N", 0.4338, 0.6909, 0.9688], ["O", 0.1953, 0.295, 0.8849], ["Sr", 0.7242, 0.3713, 0.8503], ["O", 0.2463, 0.9942, 0.9256], ["O", 0.5815, 0.2692, 0.8112], ["Sr", 0.8198, 0.8512, 0.9411], ["Sr", 0.7259, 0.6026, 0.7225], ["N", 0.1154, 0.5361, 0.7481], ["O", 0.4897, 0.725, 0.8675], ["Sr", 0.5732, 0.7044, 0.8268], ["O", 0.3949, 0.4299, 0.8278], ["O", 0.5874, 0.9985, 0.6747], ["Sr", 0.4978, 0.5035, 0.9535], ["Sr", 0.854, 0.5686, 0.6572], ["N", 0.2293, 0.317, 0.7722], ["Sr", 0.0405, 0.8386, 0.5839], ["O", 0.2697, 0.0154, 0.6129], ["Sr", 0.9318, 0.3106, 0.6325], ["O", 0.0662, 0.0445, 0.8351], ["O", 0.706, 0.1327, 0.6125], ["O", 0.9817, 0.5616, 0.6194], ["Al", 0.1822, 0.0051, 0.9557], ["Sr", 0.4714, 0.1211, 0.6456], ["Sr", 0.2838, 0.2286, 0.581], ["O", 0.7293, 0.6151, 0.8436], ["Sr", 0.6821, 0.499, 0.7928], ["O", 0.2322, 0.3843, 0.6923], ["Sr", 0.719, 0.7324, 0.8837], ["O", 0.4889, 0.0884, 0.7449], ["O", 0.7743, 0.4461, 0.7491], ["Al", 0.6251, 0.9852, 0.9536], ["N", 0.3303, 0.8321, 0.5445], ["Al", 0.9344, 0.4801, 0.7656], ["N", 0.633, 0.528, 0.9141], ["N", 0.0257, 0.0174, 0.9651], ["Al", 0.1186, 0.4053, 0.772], ["O", 0.8024, 0.1311, 0.7131], ["O", 0.804, 0.2104, 0.555], ["Al", 0.4218, 0.8205, 0.6708], ["Al", 0.3362, 0.4543, 0.7971], ["Al", 0.6363, 0.7754, 0.7721], ["N", 0.4569, 0.4791, 0.5617], ["Sr", 0.1774, 0.846, 0.7038], ["Sr", 0.842, 0.4415, 0.578], ["Sr", 0.1653, 0.0411, 0.887], ["O", 0.8942, 0.9043, 0.6124], ["O", 0.4818, 0.9932, 0.9698], ["N", 0.8017, 0.1334, 0.9631], ["O", 0.1544, 0.3085, 0.6165], ["N", 0.5965, 0.806, 0.9677], ["Al", 0.3108, 0.2674, 0.6937], ["O", 0.913, 0.9652, 0.8987], ["Sr", 0.6439, 0.1386, 0.7824], ["Sr", 0.8336, 0.5096, 0.9404], ["Sr", 0.9795, 0.1061, 0.7961], ["O", 0.9134, 0.7376, 0.6926], ["Sr", 0.2852, 0.7658, 0.9428], ["O", 0.2179, 0.3636, 0.9686], ["Sr", 0.0158, 0.3784, 0.7081], ["O", 0.2928, 0.8792, 0.6644], ["O", 0.1312, 0.3009, 0.5559], ["N", 0.1897, 0.0856, 0.7073], ["Sr", 0.5491, 0.0369, 0.5753], ["O", 0.5082, 0.5902, 0.7819], ["N", 0.8064, 0.3305, 0.6741], ["O", 0.3364, 0.1627, 0.9692], ["O", 0.5519, 0.9695, 0.9225], ["N", 0.9488, 0.3575, 0.8439], ["Sr", 0.107, 0.0789, 0.6403], ["Sr", 0.8998, 0.0877, 0.5793], ["Sr", 0.6323, 0.2682, 0.715], ["N", 0.9575, 0.5829, 0.7964], ["Sr", 0.4522, 0.4074, 0.8789], ["O", 0.6492, 0.3439, 0.9677], ["Sr", 0.9624, 0.152, 0.8651], ["O", 0.8119, 0.6682, 0.9685], ["N", 0.8362, 0.6478, 0.5605], ["Sr", 0.3197, 0.1774, 0.7479], ["Sr", 0.3292, 0.4663, 0.6493], ["O", 0.1665, 0.8462, 0.9699], ["N", 0.2043, 0.5172, 0.8043], ["Sr", 0.9545, 0.7823, 0.8228], ["O", 0.3797, 0.7445, 0.7017], ["Al", 0.9961, 0.4402, 0.8117], ["Sr", 0.0335, 0.2301, 0.94], ["Sr", 0.344, 0.1768, 0.8285], ["Sr", 0.4774, 0.9385, 0.8791], ["N", 0.9241, 0.3078, 0.782], ["Sr", 0.6607, 0.6863, 0.5823], ["O", 0.5405, 0.8686, 0.7763], ["Sr", 0.3645, 0.547, 0.7282], ["N", 0.653, 0.8771, 0.5595], ["O", 0.4703, 0.3777, 0.7151], ["N", 0.4309, 0.7307, 0.6408], ["O", 0.0514, 0.5267, 0.5542], ["Sr", 0.5003, 0.1719, 0.9347], ["Sr", 0.6951, 0.9219, 0.6341], ["Sr", 0.2512, 0.5217, 0.5765], ["Sr", 0.9273, 0.9807, 0.7038], ["Sr", 0.2312, 0.7701, 0.6244], ["O", 0.8881, 0.0952, 0.6634], ["O", 0.6743, 0.7751, 0.7391]]}, "definitions": "The barrier for holes is the channel's valence edge less the insulator's, and that for electrons is the insulator's conduction edge less the channel's. By our own rule, the glass's valence edge passes over one filled level for every 20 anions, which in oxides usually puts it 0.2 to 0.7 eV under the highest, and with nitrogen can put it further. Its conduction edge passes over up to as many empty levels that are spread over fewer than ten atoms.", "run_times": ["r²SCAN and HSE06 on the channel's crystal (8 atoms): 8 s on 16 vCPUs (Intel Xeon).", "melt, quench and vibrations of the glass with PET-MAD, 6 runs (108 atoms): 1,659 to 2,059 s each on 4 vCPUs (AMD EPYC).", "r²SCAN relaxation of the glass in the DFT code, 5 runs (108 atoms): 147 to 1,600 s each on 16 vCPUs (AMD EPYC, Intel Xeon).", "levels of the glass in the DFT code, once with HSE06 and twice with dielectric-dependent PBE0, 5 runs (108 atoms): 513 to 756 s each on 16 vCPUs (Intel Xeon).", "r²SCAN relaxation of the glass in the DFT code, with no result: 1,129 s on 16 vCPUs (Intel Xeon).", "melt and quench of the insulator on the channel with PET-MAD, 10 runs (280 atoms): 734 to 1,917 s each on 16 vCPUs (AMD EPYC, Intel Xeon).", "r²SCAN relaxation of the stack in the DFT code, 10 runs (376 atoms): 388 to 1,860 s each on 16 vCPUs (Intel Xeon)."]}